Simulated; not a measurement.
{"formula": "SrCuZnAl", "space_group": "R3m", "property": "plasma frequency and Fermi velocity", "method": {"name": "r²SCAN", "program": "The DFT code and BoltzTraP2 26.3.1", "known_error": "In our tests on 28 metals, its plasma frequencies missed the measured ones by 13% in the median and were mostly too high, most of all in the magnets Fe and FeSn, at 1.7 and 2.6 times the measured."}, "notes": ["BoltzTraP2 interpolated the bands from 638 irreducible k-points. The sums over the Fermi surface are at 300 K, without spin–orbit coupling. The plasma frequency is Drude's, unscreened. All electrons are taken to have one mean free path λ, which isn't calculated. Correlations that make electrons heavier are left out."], "structure": {"cell": {"a": 4.31, "c": 16.472}, "sites": [["Sr", "3a", 0, 0, 0], ["Cu", "3a", 0, 0, 0.1878], ["Zn", "3a", 0, 0, 0.8074], ["Al", "3a", 0, 0, 0.5099]], "relaxed_in": "r²SCAN", "starting_structure": "a calculated one from the Alexandria database"}, "values": {"plasma_frequency_eV": 5.23, "rms_fermi_velocity_1e5_m_per_s": 7.8, "resistivity_times_mean_free_path_1e-16_ohm_m2": 15.1, "lowest_plasma_frequency_eV": 3.2, "highest_plasma_frequency_eV": 5.99, "resistivity_times_mean_free_path_along_best_axis_1e-16_ohm_m2": 12.0, "resistivity_times_mean_free_path_along_worst_axis_1e-16_ohm_m2": 31.4}, "ground_state": {"method": "r²SCAN", "program": "dft", "energy_above_hull_meV_per_atom": 19, "magnetic_order": "none"}, "notes_on_the_results": {"notes": ["The plasma frequency is 5.99 eV in the ab plane and 3.20 along c, with a root mean square of 5.23. On their own k-mesh, these sums have 0.38 states per eV and atom at the Fermi level.", "The resistivity times λ is 12.0 × 10⁻¹⁶ Ω m² in the ab plane and 31.4 along c, with a harmonic mean of 15.1."]}, "run_times": {"this_property": ["r²SCAN single point with band energies, 4 runs (4 atoms, 675 k-points): from 10 s (bands at 111 k-points) to 26 s (bands at 320 k-points) on 4 vCPUs (AMD EPYC), summing to 77 s.", "r²SCAN single point with band energies (4 atoms, 675 k-points, bands at 638 k-points): 8 s on 16 vCPUs (AMD EPYC).", "BoltzTraP2, band interpolation and Boltzmann transport, 3 runs (4 atoms, 3 bands): from 10 s (264 irreducible k-points) to 14 s (638 irreducible k-points) on 4 vCPUs (AMD EPYC), summing to 36 s.", "Together these used 9.7 vCPU-minutes."]}}